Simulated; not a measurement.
{"formula": "KNaPo5", "space_group": "Cm", "property": "electric field gradients and quadrupole couplings", "method": {"name": "r²SCAN+rVV10", "program": "dft", "known_error": "In our tests on 74 crystals, 83 quadrupole couplings of various elements lay typically 10% from the measured ones, and within 25% four times in five, though small ones can be far off."}, "notes": ["The gradients are for atoms at rest. Vzz is the tensor's principal value of largest size. A coupling is the size of eQVzz/h, for the isotope's tabulated quadrupole moment Q (Stone, IAEA, INDC(NDS)-0833, 2021). A site's number counts its element's sites in the structure's order.", "Spin–orbit coupling is left out, which can move the gradients at and beside Po. In our tests it moved some heavy elements' by next to nothing, and Bi's in Bi₂Se₃ by over half.", "We haven't compared a gradient at Po1, Po2 and Po3 with measurement, so the known error doesn't cover it.", "The remaining notes are on the crystal's structure and ground state.", "Nearly all the compounds of Po from which the hull is built are copies of like elements' compounds, so a missing competing phase is likelier than usual."], "caution": "Some of these results are doubtful; see the notes after them.", "values": {"sites": {"K": {"Vzz_1e21_V_per_m2": 0.59, "asymmetry": 0.91, "isotope": "39K", "quadrupole_coupling_size_MHz": 0.865, "highest_NQR_line_MHz": 0.489}, "Na": {"Vzz_1e21_V_per_m2": 0.3, "asymmetry": 0.62, "Vzz_axis": "towards a neighbouring Po", "isotope": "23Na", "quadrupole_coupling_size_MHz": 0.75, "highest_NQR_line_MHz": 0.399}, "Po1": {"Vzz_1e21_V_per_m2": -190, "asymmetry": 0.0}, "Po2": {"Vzz_1e21_V_per_m2": 118, "asymmetry": 0.79}, "Po3": {"Vzz_1e21_V_per_m2": -112, "asymmetry": 0.99}}}, "structure": {"cell": {"a": 10.906, "b": 8.917, "c": 6.093, "beta": 115.5}, "sites": [["K", "2a", 0, 0, 0], ["Na", "2a", 0.4115, 0, 0.7398], ["Po", "2a", 0.7087, 0, 0.3641], ["Po", "4b", 0.1056, 0.2424, 0.6034], ["Po", "4b", 0.3041, 0.2276, 0.1413]], "relaxed_in": "r²SCAN+rVV10", "starting_structure": "a guess, made by putting other elements into another crystal's structure, with its cell estimated from like compounds, by learned potentials and a fit to DFT's volumes"}, "ground_state": {"method": "r²SCAN+rVV10", "program": "dft", "energy_above_hull_meV_per_atom": 64, "magnetic_order": "none"}, "notes_on_the_results": {"notes": ["At K, Po1, Po2 and Po3, a coarser mesh of k-points may change the gradient by up to a quarter, or by 0.04 × 10²¹ V/m² where it is small.", "Where the asymmetry is near 1, Vzz's sign and axis say little.", "The remaining notes are on the crystal's structure and ground state.", "The crystal's relaxation moved far from the starting structure.", "Spin–orbit coupling takes the ground state's density of states at the Fermi level from 0.11 to 0.15 per eV per atom."]}, "run_times": {"this_property": ["r²SCAN+rVV10 single point with electric field gradients, 2 runs (7 atoms): 58 s (792 k-points) and 1.7 min (1,690 k-points) on 16 vCPUs (Intel Xeon)."]}}